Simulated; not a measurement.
{"material": "amorphous Sn₀.₇La₀.₃O₁.₈₅ on GaN", "family": "amorphous insulators on GaN and silicon carbide", "design": {"channel": "GaN", "host": "Sn", "guest": "La", "share": 0.3, "nitrogen": 0}, "what": "one periodic stack of amorphous Sn₀.₇La₀.₃O₁.₈₅ and GaN(0001), with two interfaces", "formula": "Ga120La12Sn28H18N120O83", "method": "Quenched from the melt with the learned potential PET-MAD, and partly relaxed in r²SCAN with the channel's inner planes held. The barriers use this stack's line-up, HSE06 edges for the channel, and dielectric-dependent PBE0 edges for the vibrating glass. The channel is two mirrored halves, whose backs are capped with hydrogen and face each other across a gap.", "check_against_measurements": {"summary": "Barriers for holes were compared with 18 photoemission values from three groups, mostly of simple oxides on GaN. A change of insulator within one group's values was 0.63 eV off, against 1.03 eV for predicting no change, but among the metal oxides alone it was hardly better than predicting no change. Barriers for electrons failed the same check (1.6 eV off, no better than no change), and oxynitrides, the interface's own dipole and the other properties are unchecked.", "properties": {"barrier for holes": {"bar": "missed, with an error in a change of 0.63 eV, where 0.5 was allowed and predicting no change gives 1.03", "least_change_taken_as_resolved": "0.65 eV"}}, "failed": {"barrier for electrons": "an error in a change of 1.63 eV, against a bar of 0.50 and 1.60 for predicting no change"}}, "known_limit": "Against 12 measured cases on GaN and SiC, ten of this method's conduction edges were within about 0.8 eV, as often high as low. MgO's was about 3 eV too low, and that of an oxide of Al and Ti 1.5 eV too high. So a change in the barrier for electrons between insulators was no better than predicting none.", "caveats": ["By our own rule, a cell is partly crystallised if its cations' strongest Bragg peak is over half a perfect crystal's. Glassy ones have 0.15 to 0.4 of it, and some lie between.", "The hybrid's gaps of these glasses can miss those of real films by about 2 eV either way. Silica's is 9.9 eV against a measured 8.9 (Afanas'ev and Stesmans, 2000), and MgO's barriers on GaN are 2.3 eV for holes and 0.1 for electrons, against a measured 1.2 and 2.8 (Supardan and colleagues, 2019)."], "quench_ps": 13.8, "partly_crystallised": false, "strongest_bragg_peak_of_the_cations": 0.19, "barriers_ev": {"electrons": -0.182, "holes": 0.874}, "r2scan_gap_at_one_k_point_ev": 2.152, "largest_force_left_ev_angstrom": 0.253, "structure_from_learned_potential": {"lattice_angstrom": [[9.567, 5.524, 0.0], [-9.567, 5.524, 0.0], [0.0, 0.0, 47.264]], "sites_fractional": [["Ga", 0.9985, 0.4987, 0.5926], ["Ga", 0.1619, 0.8315, 0.594], ["Ga", 0.9891, 0.9927, 0.5928], ["Ga", 0.1645, 0.3354, 0.5914], ["Ga", 0.3314, 0.6676, 0.5936], ["Ga", 0.3301, 0.1641, 0.5952], ["Ga", 0.4972, 0.4992, 0.5943], ["Ga", 0.661, 0.8295, 0.5924], ["Ga", 0.4976, 0.0015, 0.5921], ["Ga", 0.6603, 0.3309, 0.5951], ["Ga", 0.8306, 0.6642, 0.5927], ["Ga", 0.8307, 0.167, 0.5928], ["N", 0.1652, 0.6668, 0.5798], ["N", 0.3279, 0.9985, 0.5803], ["N", 0.1615, 0.164, 0.5808], ["N", 0.3332, 0.5013, 0.5799], ["N", 0.4956, 0.8324, 0.5793], ["N", 0.4933, 0.3314, 0.5805], ["N", 0.6644, 0.6641, 0.5798], ["N", 0.8266, 0.997, 0.5792], ["N", 0.6643, 0.1693, 0.5795], ["N", 0.8298, 0.4966, 0.5803], ["N", 0.9959, 0.8302, 0.5797], ["N", 0.9978, 0.3332, 0.5792], ["Ga", 0.167, 0.6671, 0.5387], ["Ga", 0.3324, 0.9999, 0.539], ["Ga", 0.1666, 0.166, 0.5392], ["Ga", 0.3342, 0.5006, 0.5387], ["Ga", 0.4992, 0.8331, 0.5385], ["Ga", 0.4991, 0.3329, 0.5393], ["Ga", 0.6663, 0.6662, 0.5386], ["Ga", 0.8325, 0.9996, 0.5384], ["Ga", 0.6665, 0.1676, 0.5387], ["Ga", 0.8325, 0.4989, 0.5389], ["Ga", 0.9997, 0.8328, 0.5386], ["Ga", 0.9995, 0.3333, 0.5383], ["N", 0.0, 0.5, 0.5251], ["N", 0.1667, 0.8333, 0.5251], ["N", 0.0, 0.0, 0.5251], ["N", 0.1667, 0.3333, 0.5251], ["N", 0.3333, 0.6667, 0.5251], ["N", 0.3333, 0.1667, 0.5251], ["N", 0.5, 0.5, 0.5251], ["N", 0.6667, 0.8333, 0.5251], ["N", 0.5, 0.0, 0.5251], ["N", 0.6667, 0.3333, 0.5251], ["N", 0.8333, 0.6667, 0.5251], ["N", 0.8333, 0.1667, 0.5251], ["Ga", 0.0, 0.5, 0.4837], ["Ga", 0.1667, 0.8333, 0.4837], ["Ga", 0.0, 0.0, 0.4837], ["Ga", 0.1667, 0.3333, 0.4837], ["Ga", 0.3333, 0.6667, 0.4837], ["Ga", 0.3333, 0.1667, 0.4837], ["Ga", 0.5, 0.5, 0.4837], ["Ga", 0.6667, 0.8333, 0.4837], ["Ga", 0.5, 0.0, 0.4837], ["Ga", 0.6667, 0.3333, 0.4837], ["Ga", 0.8333, 0.6667, 0.4837], ["Ga", 0.8333, 0.1667, 0.4837], ["N", 0.1667, 0.6667, 0.4702], ["N", 0.3333, 1.0, 0.4702], ["N", 0.1667, 0.1667, 0.4702], ["N", 0.3333, 0.5, 0.4702], ["N", 0.5, 0.8333, 0.4702], ["N", 0.5, 0.3333, 0.4702], ["N", 0.6667, 0.6667, 0.4702], ["N", 0.8333, 1.0, 0.4702], ["N", 0.6667, 0.1667, 0.4702], ["N", 0.8333, 0.5, 0.4702], ["N", 0.0, 0.8333, 0.4702], ["N", 1.0, 0.3333, 0.4702], ["Ga", 0.1667, 0.6667, 0.4288], ["Ga", 0.3333, 1.0, 0.4288], ["Ga", 0.1667, 0.1667, 0.4288], ["Ga", 0.3333, 0.5, 0.4288], ["Ga", 0.5, 0.8333, 0.4288], ["Ga", 0.5, 0.3333, 0.4288], ["Ga", 0.6667, 0.6667, 0.4288], ["Ga", 0.8333, 1.0, 0.4288], ["Ga", 0.6667, 0.1667, 0.4288], ["Ga", 0.8333, 0.5, 0.4288], ["Ga", 0.0, 0.8333, 0.4288], ["Ga", 1.0, 0.3333, 0.4288], ["N", 0.0, 0.5, 0.4152], ["N", 0.1667, 0.8333, 0.4152], ["N", 0.0, 0.0, 0.4152], ["N", 0.1667, 0.3333, 0.4152], ["N", 0.3333, 0.6667, 0.4152], ["N", 0.3333, 0.1667, 0.4152], ["N", 0.5, 0.5, 0.4152], ["N", 0.6667, 0.8333, 0.4152], ["N", 0.5, 0.0, 0.4152], ["N", 0.6667, 0.3333, 0.4152], ["N", 0.8333, 0.6667, 0.4152], ["N", 0.8333, 0.1667, 0.4152], ["Ga", 0.0, 0.5, 0.3738], ["Ga", 0.1667, 0.8333, 0.3738], ["Ga", 0.0, 0.0, 0.3738], ["Ga", 0.1667, 0.3333, 0.3738], ["Ga", 0.3333, 0.6667, 0.3738], ["Ga", 0.3333, 0.1667, 0.3738], ["Ga", 0.5, 0.5, 0.3738], ["Ga", 0.6667, 0.8333, 0.3738], ["Ga", 0.5, 0.0, 0.3738], ["Ga", 0.6667, 0.3333, 0.3738], ["Ga", 0.8333, 0.6667, 0.3738], ["Ga", 0.8333, 0.1667, 0.3738], ["N", 0.1667, 0.6667, 0.3603], ["N", 0.3333, 1.0, 0.3603], ["N", 0.1667, 0.1667, 0.3603], ["N", 0.3333, 0.5, 0.3603], ["N", 0.5, 0.8333, 0.3603], ["N", 0.5, 0.3333, 0.3603], ["N", 0.6667, 0.6667, 0.3603], ["N", 0.8333, 1.0, 0.3603], ["N", 0.6667, 0.1667, 0.3603], ["N", 0.8333, 0.5, 0.3603], ["N", 0.0, 0.8333, 0.3603], ["N", 1.0, 0.3333, 0.3603], ["H", 0.3333, 1.0, 0.3387], ["H", 0.1667, 0.1667, 0.3387], ["H", 0.3333, 0.5, 0.3387], ["H", 0.5, 0.8333, 0.3387], ["H", 0.6667, 0.6667, 0.3387], ["H", 0.6667, 0.1667, 0.3387], ["H", 0.8333, 0.5, 0.3387], ["H", 0.0, 0.8333, 0.3387], ["H", 1.0, 0.3333, 0.3387], ["Ga", 0.0017, 0.4958, 0.9995], ["Ga", 0.1673, 0.8285, 0.9974], ["Ga", 0.9989, 0.0, 0.9984], ["Ga", 0.1653, 0.3271, 0.0001], ["Ga", 0.335, 0.667, 0.0009], ["Ga", 0.3312, 0.1665, 0.9965], ["Ga", 0.5046, 0.5006, 0.0095], ["Ga", 0.6675, 0.8337, 0.0016], ["Ga", 0.4986, 0.0, 0.0002], ["Ga", 0.6704, 0.3332, 0.9995], ["Ga", 0.8401, 0.664, 0.001], ["Ga", 0.8313, 0.165, 0.9991], ["N", 0.1671, 0.6635, 0.0134], ["N", 0.3316, 0.9999, 0.0122], ["N", 0.1674, 0.1633, 0.0135], ["N", 0.3348, 0.4989, 0.014], ["N", 0.4996, 0.8338, 0.0141], ["N", 0.5015, 0.3307, 0.0132], ["N", 0.6728, 0.6677, 0.0147], ["N", 0.8322, 0.0002, 0.0139], ["N", 0.665, 0.1656, 0.0135], ["N", 0.8354, 0.4959, 0.0141], ["N", 0.004, 0.8342, 0.0129], ["N", 0.0002, 0.3297, 0.0135], ["Ga", 0.1659, 0.6667, 0.0546], ["Ga", 0.3324, 0.9997, 0.0538], ["Ga", 0.1668, 0.1656, 0.0543], ["Ga", 0.3308, 0.4996, 0.056], ["Ga", 0.4999, 0.8339, 0.0552], ["Ga", 0.4998, 0.3294, 0.0554], ["Ga", 0.6701, 0.6694, 0.0563], ["Ga", 0.8344, 0.0013, 0.0547], ["Ga", 0.667, 0.1663, 0.0547], ["Ga", 0.8338, 0.4991, 0.055], ["Ga", 0.0019, 0.8348, 0.0542], ["Ga", 0.9995, 0.3327, 0.0546], ["N", 0.0, 0.5, 0.0685], ["N", 0.1667, 0.8333, 0.0685], ["N", 0.0, 0.0, 0.0685], ["N", 0.1667, 0.3333, 0.0685], ["N", 0.3333, 0.6667, 0.0685], ["N", 0.3333, 0.1667, 0.0685], ["N", 0.5, 0.5, 0.0685], ["N", 0.6667, 0.8333, 0.0685], ["N", 0.5, 0.0, 0.0685], ["N", 0.6667, 0.3333, 0.0685], ["N", 0.8333, 0.6667, 0.0685], ["N", 0.8333, 0.1667, 0.0685], ["Ga", 0.0, 0.5, 0.1099], ["Ga", 0.1667, 0.8333, 0.1099], ["Ga", 0.0, 0.0, 0.1099], ["Ga", 0.1667, 0.3333, 0.1099], ["Ga", 0.3333, 0.6667, 0.1099], ["Ga", 0.3333, 0.1667, 0.1099], ["Ga", 0.5, 0.5, 0.1099], ["Ga", 0.6667, 0.8333, 0.1099], ["Ga", 0.5, 0.0, 0.1099], ["Ga", 0.6667, 0.3333, 0.1099], ["Ga", 0.8333, 0.6667, 0.1099], ["Ga", 0.8333, 0.1667, 0.1099], ["N", 0.1667, 0.6667, 0.1234], ["N", 0.3333, 1.0, 0.1234], ["N", 0.1667, 0.1667, 0.1234], ["N", 0.3333, 0.5, 0.1234], ["N", 0.5, 0.8333, 0.1234], ["N", 0.5, 0.3333, 0.1234], ["N", 0.6667, 0.6667, 0.1234], ["N", 0.8333, 1.0, 0.1234], ["N", 0.6667, 0.1667, 0.1234], ["N", 0.8333, 0.5, 0.1234], ["N", 0.0, 0.8333, 0.1234], ["N", 1.0, 0.3333, 0.1234], ["Ga", 0.1667, 0.6667, 0.1648], ["Ga", 0.3333, 1.0, 0.1648], ["Ga", 0.1667, 0.1667, 0.1648], ["Ga", 0.3333, 0.5, 0.1648], ["Ga", 0.5, 0.8333, 0.1648], ["Ga", 0.5, 0.3333, 0.1648], ["Ga", 0.6667, 0.6667, 0.1648], ["Ga", 0.8333, 1.0, 0.1648], ["Ga", 0.6667, 0.1667, 0.1648], ["Ga", 0.8333, 0.5, 0.1648], ["Ga", 0.0, 0.8333, 0.1648], ["Ga", 1.0, 0.3333, 0.1648], ["N", 0.0, 0.5, 0.1784], ["N", 0.1667, 0.8333, 0.1784], ["N", 0.0, 0.0, 0.1784], ["N", 0.1667, 0.3333, 0.1784], ["N", 0.3333, 0.6667, 0.1784], ["N", 0.3333, 0.1667, 0.1784], ["N", 0.5, 0.5, 0.1784], ["N", 0.6667, 0.8333, 0.1784], ["N", 0.5, 0.0, 0.1784], ["N", 0.6667, 0.3333, 0.1784], ["N", 0.8333, 0.6667, 0.1784], ["N", 0.8333, 0.1667, 0.1784], ["Ga", 0.0, 0.5, 0.2198], ["Ga", 0.1667, 0.8333, 0.2198], ["Ga", 0.0, 0.0, 0.2198], ["Ga", 0.1667, 0.3333, 0.2198], ["Ga", 0.3333, 0.6667, 0.2198], ["Ga", 0.3333, 0.1667, 0.2198], ["Ga", 0.5, 0.5, 0.2198], ["Ga", 0.6667, 0.8333, 0.2198], ["Ga", 0.5, 0.0, 0.2198], ["Ga", 0.6667, 0.3333, 0.2198], ["Ga", 0.8333, 0.6667, 0.2198], ["Ga", 0.8333, 0.1667, 0.2198], ["N", 0.1667, 0.6667, 0.2333], ["N", 0.3333, 1.0, 0.2333], ["N", 0.1667, 0.1667, 0.2333], ["N", 0.3333, 0.5, 0.2333], ["N", 0.5, 0.8333, 0.2333], ["N", 0.5, 0.3333, 0.2333], ["N", 0.6667, 0.6667, 0.2333], ["N", 0.8333, 1.0, 0.2333], ["N", 0.6667, 0.1667, 0.2333], ["N", 0.8333, 0.5, 0.2333], ["N", 0.0, 0.8333, 0.2333], ["N", 1.0, 0.3333, 0.2333], ["H", 0.3333, 1.0, 0.2549], ["H", 0.1667, 0.1667, 0.2549], ["H", 0.3333, 0.5, 0.2549], ["H", 0.5, 0.8333, 0.2549], ["H", 0.6667, 0.6667, 0.2549], ["H", 0.6667, 0.1667, 0.2549], ["H", 0.8333, 0.5, 0.2549], ["H", 0.0, 0.8333, 0.2549], ["H", 1.0, 0.3333, 0.2549], ["O", 0.0689, 0.3348, 0.8219], ["O", 0.7833, 0.9674, 0.6789], ["La", 0.5951, 0.8769, 0.8719], ["La", 0.9047, 0.2951, 0.7686], ["O", 0.5025, 0.6335, 0.8542], ["O", 0.1471, 0.8167, 0.6329], ["O", 0.3128, 0.5195, 0.8046], ["O", 0.0076, 0.6236, 0.9134], ["Sn", 0.4979, 0.6739, 0.6599], ["La", 0.2428, 0.4539, 0.8667], ["O", 0.6317, 0.3328, 0.6331], ["O", 0.564, 0.7077, 0.9116], ["O", 0.9056, 0.4309, 0.7294], ["O", 0.5198, 0.1469, 0.9053], ["O", 0.2328, 0.647, 0.7547], ["Sn", 0.4379, 0.7668, 0.7542], ["O", 0.8216, 0.1761, 0.9603], ["O", 0.5163, 0.5246, 0.6337], ["Sn", 0.2206, 0.8202, 0.8522], ["O", 0.8085, 0.7731, 0.878], ["Sn", 0.1726, 0.6392, 0.9343], ["O", 0.6431, 0.4432, 0.8589], ["Sn", 0.4925, 0.3377, 0.8235], ["O", 0.1434, 0.8636, 0.8859], ["O", 0.6443, 0.7999, 0.9636], ["O", 0.8294, 0.1653, 0.631], ["Sn", 0.6814, 0.9766, 0.7153], ["O", 0.1433, 0.6553, 0.6795], ["O", 0.0431, 0.0239, 0.9074], ["O", 0.0157, 0.5092, 0.6318], ["O", 0.3054, 0.307, 0.8365], ["O", 0.8071, 0.8591, 0.7261], ["O", 0.7019, 0.1116, 0.8601], ["Sn", 0.1386, 0.1585, 0.6461], ["O", 0.1055, 0.8721, 0.7557], ["Sn", 0.1952, 0.6183, 0.8008], ["O", 0.6432, 0.6305, 0.6824], ["Sn", 0.6391, 0.6528, 0.7294], ["Sn", 0.1651, 0.5011, 0.6574], ["O", 0.1512, 0.9707, 0.8389], ["Sn", 0.5109, 0.8277, 0.9389], ["O", 0.503, 0.0093, 0.6305], ["Sn", 0.9261, 0.9215, 0.6912], ["O", 0.8103, 0.1202, 0.8052], ["O", 0.9929, 0.7889, 0.6868], ["O", 0.0182, 0.2748, 0.8816], ["La", 0.2209, 0.3305, 0.7198], ["O", 0.241, 0.1574, 0.7337], ["La", 0.5422, 0.0398, 0.8082], ["O", 0.0635, 0.0842, 0.7938], ["O", 0.3906, 0.3085, 0.7848], ["O", 0.8485, 0.1617, 0.7254], ["La", 0.2827, 0.0056, 0.9265], ["O", 0.4125, 0.422, 0.895], ["O", 0.182, 0.3325, 0.962], ["La", 0.3939, 0.4614, 0.9394], ["La", 0.829, 0.812, 0.9325], ["La", 0.0525, 0.6741, 0.7302], ["O", 0.3289, 0.5195, 0.6802], ["Sn", 0.8596, 0.9667, 0.8097], ["O", 0.0039, 0.4949, 0.9604], ["Sn", 0.6605, 0.1623, 0.9361], ["O", 0.1249, 0.7578, 0.8127], ["O", 0.6101, 0.5418, 0.8103], ["O", 0.1949, 0.6253, 0.8456], ["O", 0.032, 0.3474, 0.6828], ["O", 0.347, 0.663, 0.9615], ["La", 0.0076, 0.2122, 0.9291], ["Sn", 0.6095, 0.5769, 0.8832], ["Sn", 0.1175, 0.9278, 0.7964], ["O", 0.6702, 0.9941, 0.9177], ["O", 0.2148, 0.4953, 0.9161], ["Sn", 0.9024, 0.228, 0.8469], ["O", 0.4063, 0.7819, 0.7971], ["Sn", 0.6588, 0.2674, 0.8727], ["O", 0.975, 0.0012, 0.9608], ["O", 0.9954, 0.5198, 0.7869], ["O", 0.8332, 0.3707, 0.8449], ["Sn", 0.8445, 0.3089, 0.696], ["O", 0.3034, 0.1467, 0.6344], ["O", 0.3454, 0.1868, 0.9583], ["O", 0.3291, 0.653, 0.633], ["O", 0.303, 0.9013, 0.716], ["O", 0.4237, 0.9081, 0.8492], ["O", 0.8228, 0.4833, 0.677], ["O", 0.8318, 0.6517, 0.6325], ["O", 0.5329, 0.7553, 0.7177], ["Sn", 0.5591, 0.3717, 0.7572], ["O", 0.9793, 0.9888, 0.6317], ["Sn", 0.52, 0.6595, 0.8103], ["O", 0.7898, 0.3254, 0.9094], ["Sn", 0.2058, 0.2982, 0.799], ["O", 0.6502, 0.338, 0.7929], ["O", 0.6945, 0.5474, 0.9183], ["Sn", 0.6691, 0.0109, 0.6496], ["O", 0.186, 0.8143, 0.959], ["O", 0.1662, 0.3392, 0.6314], ["O", 0.5639, 0.6935, 0.7681], ["O", 0.4716, 0.4545, 0.7303], ["O", 0.3319, 0.022, 0.7872], ["La", 0.3312, 0.921, 0.6676], ["Sn", 0.8379, 0.5001, 0.9357], ["O", 0.5211, 0.1954, 0.7395], ["Sn", 0.0099, 0.9361, 0.87], ["O", 0.9006, 0.8106, 0.8052], ["Sn", 0.9916, 0.6566, 0.6553], ["O", 0.1288, 0.3326, 0.7633], ["O", 0.6675, 0.1277, 0.6852], ["O", 0.6565, 0.8584, 0.8205], ["O", 0.8457, 0.652, 0.9628], ["O", 0.5072, 0.1833, 0.8414], ["O", 0.7366, 0.5602, 0.7479], ["O", 0.5057, 0.9981, 0.9602], ["O", 0.3493, 0.8062, 0.9143], ["O", 0.9138, 0.0322, 0.8497], ["La", 0.8367, 0.5539, 0.8151], ["O", 0.6411, 0.8254, 0.6312], ["Sn", 0.3184, 0.0409, 0.7442], ["Sn", 0.6659, 0.4972, 0.6548], ["O", 0.5771, 0.9708, 0.7514], ["O", 0.0975, 0.1092, 0.6861], ["O", 0.507, 0.8568, 0.6737], ["O", 0.6828, 0.3346, 0.9601]]}, "structure_after_r2scan": {"lattice_angstrom": [[9.567, 5.524, 0.0], [-9.567, 5.524, 0.0], [0.0, 0.0, 47.264]], "sites_fractional": [["Ga", 1.0, 0.4993, 0.5932], ["Ga", 0.1658, 0.8331, 0.5948], ["Ga", 0.9889, 0.9912, 0.5934], ["Ga", 0.1656, 0.3361, 0.592], ["Ga", 0.3322, 0.6666, 0.5937], ["Ga", 0.3307, 0.165, 0.5957], ["Ga", 0.4988, 0.5003, 0.5949], ["Ga", 0.6618, 0.8305, 0.5929], ["Ga", 0.4969, 0.0027, 0.5931], ["Ga", 0.6617, 0.3317, 0.5955], ["Ga", 0.8328, 0.665, 0.5929], ["Ga", 0.8305, 0.1671, 0.5935], ["N", 0.1666, 0.6675, 0.5801], ["N", 0.329, 0.0003, 0.5805], ["N", 0.161, 0.1635, 0.5814], ["N", 0.3344, 0.5005, 0.58], ["N", 0.496, 0.8338, 0.5799], ["N", 0.4944, 0.3322, 0.581], ["N", 0.6661, 0.6653, 0.5803], ["N", 0.828, 0.9977, 0.5797], ["N", 0.6645, 0.1693, 0.5799], ["N", 0.8315, 0.4972, 0.5806], ["N", 0.9986, 0.8309, 0.5801], ["N", 0.9983, 0.3332, 0.5797], ["Ga", 0.167, 0.6672, 0.539], ["Ga", 0.3326, 0.0001, 0.5391], ["Ga", 0.1663, 0.166, 0.5393], ["Ga", 0.3343, 0.5005, 0.5387], ["Ga", 0.4993, 0.8336, 0.5388], ["Ga", 0.4992, 0.3331, 0.5395], ["Ga", 0.6665, 0.6664, 0.5388], ["Ga", 0.8327, 0.9998, 0.5387], ["Ga", 0.6665, 0.1676, 0.539], ["Ga", 0.8327, 0.499, 0.5391], ["Ga", 0.0002, 0.833, 0.5388], ["Ga", 0.9994, 0.3333, 0.5385], ["N", 0.0, 0.5, 0.5251], ["N", 0.1667, 0.8333, 0.5251], ["N", 0.0, 0.0, 0.5251], ["N", 0.1667, 0.3333, 0.5251], ["N", 0.3333, 0.6667, 0.5251], ["N", 0.3333, 0.1667, 0.5251], ["N", 0.5, 0.5, 0.5251], ["N", 0.6667, 0.8333, 0.5251], ["N", 0.5, 0.0, 0.5251], ["N", 0.6667, 0.3333, 0.5251], ["N", 0.8333, 0.6667, 0.5251], ["N", 0.8333, 0.1667, 0.5251], ["Ga", 0.0, 0.5, 0.4837], ["Ga", 0.1667, 0.8333, 0.4837], ["Ga", 0.0, 0.0, 0.4837], ["Ga", 0.1667, 0.3333, 0.4837], ["Ga", 0.3333, 0.6667, 0.4837], ["Ga", 0.3333, 0.1667, 0.4837], ["Ga", 0.5, 0.5, 0.4837], ["Ga", 0.6667, 0.8333, 0.4837], ["Ga", 0.5, 0.0, 0.4837], ["Ga", 0.6667, 0.3333, 0.4837], ["Ga", 0.8333, 0.6667, 0.4837], ["Ga", 0.8333, 0.1667, 0.4837], ["N", 0.1667, 0.6667, 0.4702], ["N", 0.3333, 1.0, 0.4702], ["N", 0.1667, 0.1667, 0.4702], ["N", 0.3333, 0.5, 0.4702], ["N", 0.5, 0.8333, 0.4702], ["N", 0.5, 0.3333, 0.4702], ["N", 0.6667, 0.6667, 0.4702], ["N", 0.8333, 1.0, 0.4702], ["N", 0.6667, 0.1667, 0.4702], ["N", 0.8333, 0.5, 0.4702], ["N", 0.0, 0.8333, 0.4702], ["N", 1.0, 0.3333, 0.4702], ["Ga", 0.1667, 0.6667, 0.4288], ["Ga", 0.3333, 1.0, 0.4288], ["Ga", 0.1667, 0.1667, 0.4288], ["Ga", 0.3333, 0.5, 0.4288], ["Ga", 0.5, 0.8333, 0.4288], ["Ga", 0.5, 0.3333, 0.4288], ["Ga", 0.6667, 0.6667, 0.4288], ["Ga", 0.8333, 1.0, 0.4288], ["Ga", 0.6667, 0.1667, 0.4288], ["Ga", 0.8333, 0.5, 0.4288], ["Ga", 0.0, 0.8333, 0.4288], ["Ga", 1.0, 0.3333, 0.4288], ["N", 0.0, 0.5, 0.4152], ["N", 0.1667, 0.8333, 0.4152], ["N", 0.0, 0.0, 0.4152], ["N", 0.1667, 0.3333, 0.4152], ["N", 0.3333, 0.6667, 0.4152], ["N", 0.3333, 0.1667, 0.4152], ["N", 0.5, 0.5, 0.4152], ["N", 0.6667, 0.8333, 0.4152], ["N", 0.5, 0.0, 0.4152], ["N", 0.6667, 0.3333, 0.4152], ["N", 0.8333, 0.6667, 0.4152], ["N", 0.8333, 0.1667, 0.4152], ["Ga", 0.0, 0.5, 0.3738], ["Ga", 0.1667, 0.8333, 0.3738], ["Ga", 0.0, 0.0, 0.3738], ["Ga", 0.1667, 0.3333, 0.3738], ["Ga", 0.3333, 0.6667, 0.3738], ["Ga", 0.3333, 0.1667, 0.3738], ["Ga", 0.5, 0.5, 0.3738], ["Ga", 0.6667, 0.8333, 0.3738], ["Ga", 0.5, 0.0, 0.3738], ["Ga", 0.6667, 0.3333, 0.3738], ["Ga", 0.8333, 0.6667, 0.3738], ["Ga", 0.8333, 0.1667, 0.3738], ["N", 0.1667, 0.6667, 0.3603], ["N", 0.3333, 1.0, 0.3603], ["N", 0.1667, 0.1667, 0.3603], ["N", 0.3333, 0.5, 0.3603], ["N", 0.5, 0.8333, 0.3603], ["N", 0.5, 0.3333, 0.3603], ["N", 0.6667, 0.6667, 0.3603], ["N", 0.8333, 1.0, 0.3603], ["N", 0.6667, 0.1667, 0.3603], ["N", 0.8333, 0.5, 0.3603], ["N", 0.0, 0.8333, 0.3603], ["N", 1.0, 0.3333, 0.3603], ["H", 0.3333, 1.0, 0.3387], ["H", 0.1667, 0.1667, 0.3387], ["H", 0.3333, 0.5, 0.3387], ["H", 0.5, 0.8333, 0.3387], ["H", 0.6667, 0.6667, 0.3387], ["H", 0.6667, 0.1667, 0.3387], ["H", 0.8333, 0.5, 0.3387], ["H", 0.0, 0.8333, 0.3387], ["H", 1.0, 0.3333, 0.3387], ["Ga", 0.0042, 0.4988, 0.9989], ["Ga", 0.1702, 0.8318, 0.9972], ["Ga", 0.0006, 0.0027, 0.9981], ["Ga", 0.1679, 0.3296, 0.9992], ["Ga", 0.3373, 0.6702, 0.0004], ["Ga", 0.333, 0.1676, 0.9965], ["Ga", 0.5061, 0.5024, 0.0094], ["Ga", 0.6692, 0.8361, 0.0013], ["Ga", 0.5015, 0.0034, 1.0], ["Ga", 0.6732, 0.3364, 0.999], ["Ga", 0.8424, 0.6672, 0.0005], ["Ga", 0.8343, 0.168, 0.9987], ["N", 0.1693, 0.6661, 0.0131], ["N", 0.3342, 0.0019, 0.0122], ["N", 0.1695, 0.166, 0.0132], ["N", 0.3363, 0.5015, 0.0136], ["N", 0.5016, 0.8364, 0.0139], ["N", 0.5038, 0.3328, 0.013], ["N", 0.6746, 0.67, 0.0145], ["N", 0.8339, 0.0028, 0.0137], ["N", 0.6682, 0.1689, 0.0132], ["N", 0.838, 0.4991, 0.0138], ["N", 0.0066, 0.8372, 0.0126], ["N", 0.003, 0.3326, 0.013], ["Ga", 0.1661, 0.667, 0.0543], ["Ga", 0.3327, 0.9997, 0.0537], ["Ga", 0.1669, 0.1659, 0.0541], ["Ga", 0.3308, 0.4999, 0.0557], ["Ga", 0.5001, 0.8344, 0.055], ["Ga", 0.5, 0.3295, 0.0553], ["Ga", 0.6704, 0.6697, 0.0561], ["Ga", 0.8346, 0.0016, 0.0546], ["Ga", 0.6673, 0.1667, 0.0545], ["Ga", 0.8342, 0.4996, 0.0547], ["Ga", 0.0023, 0.8352, 0.054], ["Ga", 0.9999, 0.3331, 0.0543], ["N", 0.0, 0.5, 0.0685], ["N", 0.1667, 0.8333, 0.0685], ["N", 0.0, 0.0, 0.0685], ["N", 0.1667, 0.3333, 0.0685], ["N", 0.3333, 0.6667, 0.0685], ["N", 0.3333, 0.1667, 0.0685], ["N", 0.5, 0.5, 0.0685], ["N", 0.6667, 0.8333, 0.0685], ["N", 0.5, 0.0, 0.0685], ["N", 0.6667, 0.3333, 0.0685], ["N", 0.8333, 0.6667, 0.0685], ["N", 0.8333, 0.1667, 0.0685], ["Ga", 0.0, 0.5, 0.1099], ["Ga", 0.1667, 0.8333, 0.1099], ["Ga", 0.0, 0.0, 0.1099], ["Ga", 0.1667, 0.3333, 0.1099], ["Ga", 0.3333, 0.6667, 0.1099], ["Ga", 0.3333, 0.1667, 0.1099], ["Ga", 0.5, 0.5, 0.1099], ["Ga", 0.6667, 0.8333, 0.1099], ["Ga", 0.5, 0.0, 0.1099], ["Ga", 0.6667, 0.3333, 0.1099], ["Ga", 0.8333, 0.6667, 0.1099], ["Ga", 0.8333, 0.1667, 0.1099], ["N", 0.1667, 0.6667, 0.1234], ["N", 0.3333, 1.0, 0.1234], ["N", 0.1667, 0.1667, 0.1234], ["N", 0.3333, 0.5, 0.1234], ["N", 0.5, 0.8333, 0.1234], ["N", 0.5, 0.3333, 0.1234], ["N", 0.6667, 0.6667, 0.1234], ["N", 0.8333, 1.0, 0.1234], ["N", 0.6667, 0.1667, 0.1234], ["N", 0.8333, 0.5, 0.1234], ["N", 0.0, 0.8333, 0.1234], ["N", 1.0, 0.3333, 0.1234], ["Ga", 0.1667, 0.6667, 0.1648], ["Ga", 0.3333, 1.0, 0.1648], ["Ga", 0.1667, 0.1667, 0.1648], ["Ga", 0.3333, 0.5, 0.1648], ["Ga", 0.5, 0.8333, 0.1648], ["Ga", 0.5, 0.3333, 0.1648], ["Ga", 0.6667, 0.6667, 0.1648], ["Ga", 0.8333, 1.0, 0.1648], ["Ga", 0.6667, 0.1667, 0.1648], ["Ga", 0.8333, 0.5, 0.1648], ["Ga", 0.0, 0.8333, 0.1648], ["Ga", 1.0, 0.3333, 0.1648], ["N", 0.0, 0.5, 0.1784], ["N", 0.1667, 0.8333, 0.1784], ["N", 0.0, 0.0, 0.1784], ["N", 0.1667, 0.3333, 0.1784], ["N", 0.3333, 0.6667, 0.1784], ["N", 0.3333, 0.1667, 0.1784], ["N", 0.5, 0.5, 0.1784], ["N", 0.6667, 0.8333, 0.1784], ["N", 0.5, 0.0, 0.1784], ["N", 0.6667, 0.3333, 0.1784], ["N", 0.8333, 0.6667, 0.1784], ["N", 0.8333, 0.1667, 0.1784], ["Ga", 0.0, 0.5, 0.2198], ["Ga", 0.1667, 0.8333, 0.2198], ["Ga", 0.0, 0.0, 0.2198], ["Ga", 0.1667, 0.3333, 0.2198], ["Ga", 0.3333, 0.6667, 0.2198], ["Ga", 0.3333, 0.1667, 0.2198], ["Ga", 0.5, 0.5, 0.2198], ["Ga", 0.6667, 0.8333, 0.2198], ["Ga", 0.5, 0.0, 0.2198], ["Ga", 0.6667, 0.3333, 0.2198], ["Ga", 0.8333, 0.6667, 0.2198], ["Ga", 0.8333, 0.1667, 0.2198], ["N", 0.1667, 0.6667, 0.2333], ["N", 0.3333, 1.0, 0.2333], ["N", 0.1667, 0.1667, 0.2333], ["N", 0.3333, 0.5, 0.2333], ["N", 0.5, 0.8333, 0.2333], ["N", 0.5, 0.3333, 0.2333], ["N", 0.6667, 0.6667, 0.2333], ["N", 0.8333, 1.0, 0.2333], ["N", 0.6667, 0.1667, 0.2333], ["N", 0.8333, 0.5, 0.2333], ["N", 0.0, 0.8333, 0.2333], ["N", 1.0, 0.3333, 0.2333], ["H", 0.3333, 1.0, 0.2549], ["H", 0.1667, 0.1667, 0.2549], ["H", 0.3333, 0.5, 0.2549], ["H", 0.5, 0.8333, 0.2549], ["H", 0.6667, 0.6667, 0.2549], ["H", 0.6667, 0.1667, 0.2549], ["H", 0.8333, 0.5, 0.2549], ["H", 0.0, 0.8333, 0.2549], ["H", 1.0, 0.3333, 0.2549], ["O", 0.0805, 0.3469, 0.8179], ["O", 0.7777, 0.9673, 0.6785], ["La", 0.6003, 0.889, 0.8707], ["La", 0.9447, 0.3115, 0.7668], ["O", 0.5134, 0.6512, 0.8527], ["O", 0.1616, 0.8252, 0.6339], ["O", 0.3226, 0.5341, 0.8053], ["O", 0.0126, 0.6346, 0.9128], ["Sn", 0.5027, 0.6789, 0.6602], ["La", 0.2544, 0.4708, 0.8643], ["O", 0.6414, 0.3402, 0.6336], ["O", 0.5688, 0.7188, 0.9105], ["O", 0.8982, 0.4297, 0.73], ["O", 0.5315, 0.1583, 0.9044], ["O", 0.2281, 0.641, 0.7544], ["Sn", 0.4331, 0.781, 0.7493], ["O", 0.8294, 0.1844, 0.9599], ["O", 0.5254, 0.5299, 0.6344], ["Sn", 0.2299, 0.8381, 0.8499], ["O", 0.8149, 0.7842, 0.8761], ["Sn", 0.1771, 0.6493, 0.9337], ["O", 0.654, 0.4547, 0.8584], ["Sn", 0.5103, 0.3532, 0.8218], ["O", 0.1482, 0.8736, 0.8841], ["O", 0.6469, 0.804, 0.9633], ["O", 0.8259, 0.1638, 0.6318], ["Sn", 0.7064, 0.9848, 0.7178], ["O", 0.1548, 0.6637, 0.6805], ["O", 0.0408, 0.0337, 0.9059], ["O", 0.0248, 0.5146, 0.6324], ["O", 0.3221, 0.3209, 0.8345], ["O", 0.8196, 0.8675, 0.7246], ["O", 0.7154, 0.1245, 0.8585], ["Sn", 0.1372, 0.1578, 0.6466], ["O", 0.1301, 0.8973, 0.7525], ["Sn", 0.2056, 0.6339, 0.7992], ["O", 0.664, 0.6493, 0.6817], ["Sn", 0.6468, 0.6618, 0.7291], ["Sn", 0.1739, 0.5066, 0.6586], ["O", 0.1581, 0.9836, 0.8372], ["Sn", 0.5168, 0.8365, 0.9384], ["O", 0.4997, 0.02, 0.6316], ["Sn", 0.9154, 0.9092, 0.6857], ["O", 0.8249, 0.1383, 0.8033], ["O", 0.0065, 0.797, 0.6863], ["O", 0.0321, 0.2881, 0.8788], ["La", 0.2534, 0.3151, 0.7155], ["O", 0.3105, 0.1369, 0.7117], ["La", 0.5591, 0.0517, 0.8055], ["O", 0.0795, 0.1014, 0.7914], ["O", 0.4121, 0.3237, 0.7819], ["O", 0.8692, 0.1727, 0.725], ["La", 0.2939, 0.0134, 0.9253], ["O", 0.4204, 0.437, 0.8932], ["O", 0.1876, 0.3374, 0.961], ["La", 0.3983, 0.4753, 0.9376], ["La", 0.8337, 0.8227, 0.9316], ["La", 0.044, 0.6706, 0.732], ["O", 0.338, 0.5183, 0.6809], ["Sn", 0.8716, 0.9817, 0.8071], ["O", 0.0088, 0.5044, 0.9598], ["Sn", 0.669, 0.1715, 0.9356], ["O", 0.1338, 0.773, 0.8104], ["O", 0.6239, 0.5617, 0.8107], ["O", 0.2021, 0.6416, 0.8439], ["O", 0.0408, 0.3556, 0.6838], ["O", 0.3505, 0.6704, 0.9609], ["La", 0.0137, 0.2261, 0.9273], ["Sn", 0.6185, 0.5902, 0.8815], ["Sn", 0.1309, 0.9443, 0.794], ["O", 0.6773, 0.0028, 0.9172], ["O", 0.2187, 0.5052, 0.915], ["Sn", 0.9155, 0.2423, 0.8444], ["O", 0.4116, 0.797, 0.7935], ["Sn", 0.671, 0.2785, 0.8716], ["O", 0.9759, 0.0064, 0.9605], ["O", 0.0014, 0.532, 0.7856], ["O", 0.849, 0.3866, 0.8451], ["Sn", 0.8513, 0.3119, 0.696], ["O", 0.3039, 0.1506, 0.6351], ["O", 0.3482, 0.1837, 0.9584], ["O", 0.3334, 0.642, 0.6325], ["O", 0.353, 0.8879, 0.7236], ["O", 0.4318, 0.9207, 0.8472], ["O", 0.8334, 0.4901, 0.6774], ["O", 0.8429, 0.6581, 0.6328], ["O", 0.5457, 0.7668, 0.715], ["Sn", 0.5913, 0.3846, 0.7564], ["O", 0.9791, 0.9829, 0.6331], ["Sn", 0.5298, 0.6751, 0.8076], ["O", 0.8008, 0.3349, 0.9091], ["Sn", 0.2287, 0.3154, 0.7971], ["O", 0.6718, 0.3617, 0.794], ["O", 0.701, 0.5582, 0.917], ["Sn", 0.662, 0.0133, 0.6506], ["O", 0.1924, 0.8223, 0.9586], ["O", 0.1652, 0.338, 0.6321], ["O", 0.5485, 0.686, 0.7648], ["O", 0.501, 0.4526, 0.7268], ["O", 0.3449, 0.0389, 0.7865], ["La", 0.3366, 0.942, 0.6711], ["Sn", 0.8424, 0.5096, 0.9349], ["O", 0.5532, 0.1984, 0.7448], ["Sn", 0.0163, 0.9479, 0.8685], ["O", 0.9137, 0.8276, 0.8018], ["Sn", 0.0044, 0.6625, 0.6556], ["O", 0.1675, 0.3374, 0.7582], ["O", 0.6722, 0.1303, 0.687], ["O", 0.667, 0.8743, 0.8174], ["O", 0.8483, 0.6596, 0.9623], ["O", 0.5214, 0.1971, 0.8401], ["O", 0.759, 0.5826, 0.748], ["O", 0.5144, 0.0059, 0.96], ["O", 0.356, 0.8162, 0.9139], ["O", 0.9267, 0.0454, 0.8469], ["La", 0.8519, 0.5718, 0.8158], ["O", 0.6431, 0.8306, 0.6317], ["Sn", 0.3476, 0.046, 0.7434], ["Sn", 0.6773, 0.5054, 0.6551], ["O", 0.6083, 0.9722, 0.754], ["O", 0.0813, 0.1064, 0.686], ["O", 0.4909, 0.8536, 0.6714], ["O", 0.6884, 0.3414, 0.9595]]}, "definitions": "The barrier for holes is the channel's valence edge less the insulator's, and that for electrons is the insulator's conduction edge less the channel's. By our own rule, the glass's valence edge passes over one filled level for every 20 anions, which in oxides usually puts it 0.2 to 0.7 eV under the highest, and with nitrogen can put it further. Its conduction edge passes over up to as many empty levels that are spread over fewer than ten atoms.", "run_times": ["r²SCAN and HSE06 on the channel's crystal (4 atoms): 11 s on 16 vCPUs (Intel Xeon).", "melt, quench and vibrations of the glass with PET-MAD, 6 runs (114 atoms): 973 to 2,774 s each on 4 vCPUs (AMD EPYC, Intel Xeon).", "r²SCAN relaxation of the glass in the DFT code, 6 runs (114 atoms): 178 to 932 s each on 16 vCPUs (AMD EPYC, Intel Xeon).", "levels of the glass in the DFT code, once with HSE06 and twice with dielectric-dependent PBE0, 6 runs (114 atoms): 423 to 770 s each on 16 vCPUs (AMD EPYC, Intel Xeon).", "melt and quench of the insulator on the channel with PET-MAD, 10 runs (291 atoms): 539 to 1,801 s each on 16 vCPUs (AMD EPYC, Intel Xeon).", "r²SCAN relaxation of the stack in the DFT code, 10 runs (381 atoms): 445 to 989 s each on 16 vCPUs (Intel Xeon)."]}